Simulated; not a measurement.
{"formula": "RbLiPtCl6", "space_group": "P312", "property": "spin–orbit splittings at the band edges", "method": {"name": "r²SCAN with spin–orbit coupling", "program": "dft", "known_error": "In our tests on 11 semiconductors with no atom heavier than tellurium, r²SCAN's split-off energies were typically 5% under the measured ones (in Carrier and Wei, arXiv:cond-mat/0403409), while its gaps are usually too narrow, and its spin splittings have had only one test against measurement (Sakano et al., arXiv:1205.3005)."}, "notes": ["The bands, and so the gap, were made self-consistent with spin–orbit coupling, with no atom moved.", "Coordinates of k are in the reciprocal axes of the conventional cell.", "The remaining notes are on the crystal's structure and ground state.", "In our tests on compounds of Rh, Ir, Pd, Pt or Au with oxygen or a halogen, the gap in r²SCAN+rVV10 was typically 30 to 50% narrower than HSE06's, which may itself be too wide.", "With spin–orbit coupling a gap in r²SCAN+rVV10 is usually too narrow, so it needn't be nearer the real one than the gap without."], "structure": {"cell": {"a": 6.282, "c": 7.282}, "sites": [["Rb", "1a", 0, 0, 0], ["Li", "1d", "1/3", "2/3", 0.5], ["Pt", "1f", "2/3", "1/3", 0.5], ["Cl", "6l", 0.3725, 0.0227, 0.3151]], "relaxed_in": "r²SCAN+rVV10", "starting_structure": "a calculated one from the Alexandria database"}, "values": {"r²SCAN_gap_without_the_coupling_eV": 2.43, "r²SCAN_gap_with_the_coupling_eV": 2.28, "valence_top_at": "near k = (0.33, 0.33, 0.08)", "conduction_bottom_at": "near k = (0.33, 0.33, 0.21)", "valence_spin_splitting_meV": 150, "conduction_spin_splitting_meV": 19}, "ground_state": {"method": "r²SCAN+rVV10", "program": "dft", "energy_above_hull_meV_per_atom": 74, "magnetic_order": "none"}, "notes_on_the_results": {"notes": ["Without the coupling, neither edge is a threefold level that lies clear of the other bands, so no split-off energy is given.", "Spins at the valence edge: the band's two branches lie 153 meV apart, with their spins along [0 0 1]. The edge is a valley away from the k-points at which time reversal makes them meet, so it has no linear coefficient. Of such points the band comes nearest to the edge at M, 81 meV lower, near which its branches part by 2αk, with α of 0.32 eV Å roughly along [0 1 0], 0.07 along [2 1 0], and next to nothing at right angles to both.", "Spins at the conduction edge: the band's two branches lie 19 meV apart, with their spins along [0 0 1]. The edge is a valley away from the k-points at which time reversal makes them meet, so it has no linear coefficient. Of such points the band comes nearest to the edge at L, 38 meV higher, near which its branches part by 2αk, with α of 0.12 eV Å along [0 3 1] and next to nothing across it."]}, "run_times": {"this_property": ["r²SCAN single point, 2 runs (9 atoms): 10 s (180 k-points) and 12 s (4×4×4 k-mesh) on 4 vCPUs (Intel Xeon).", "r²SCAN single point with band energies, 3 runs (9 atoms, 4×4×4 k-mesh): from 13 s (bands at 55 k-points) to 24 s (bands at 32 k-points) on 4 vCPUs (Intel Xeon), summing to 58 s.", "r²SCAN+SOC single point with band energies (9 atoms, 4×4×4 k-mesh, with a search for the band edges over many further k-points): 11 s on 16 vCPUs (AMD EPYC).", "Together these used 8.3 vCPU-minutes."]}}